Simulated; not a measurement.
{"formula": "AgBiO3", "space_group": "R-3", "property": "surface energy and work function", "of": {"face": "(1 0 -1 1)", "terminations": ["Ag, with O at 0.34 Å beneath it as cut", "O, with Bi at 0.22 Å beneath it as cut"]}, "method": {"name": "r²SCAN on a slab", "program": "dft", "known_error": "In our r²SCAN tests, work functions were 0.2 eV too low on average and up to 0.7 (37 faces of 16 crystals), and five elements' mean surface energies within 21% of measurement; compounds' are untested."}, "notes": ["The surface stress is rough: in our test on one face of a metal, it went from 0.8 to 1.9 N/m with the mesh and the thickness.", "The cut breaks 12.8 Ag–O (2.33 to 2.63 Å) and 6.4 Bi–O (2.12 to 2.17 Å) bonds per nm², for the two new faces together.", "The slab's two sides differ, so its energy and stress are their means, and any pair of numbers is in the order of the terminations.", "The slab is bare and stoichiometric. A learned potential (PET-OMat) chose its cut and starting positions, from which r²SCAN relaxed it, with its middle held. A reconstruction may have been missed, and no other thickness was tried.", "The values leave out spin–orbit coupling.", "The remaining notes are on the crystal's structure and ground state.", "r²SCAN puts Cu's and Ag's filled d levels too high, so such a compound's gap is typically 0.8 to 1.5 eV too narrow, and can close."], "structure": {"cell": {"a": 5.682, "c": 15.803}, "sites": [["Ag", "6c", 0, 0, 0.1319], ["Bi", "6c", 0, 0, 0.3425], ["O", "18f", 0.015, 0.3862, 0.925]], "relaxed_in": "r²SCAN", "starting_structure": "a measured one from the Crystallography Open Database", "slab": {"atoms": 30, "thickness_A": 14.1, "surface_cell": {"a": 5.68, "b": 6.21, "gamma": 117.2}}}, "values": {"mean_surface_energy_J_per_m2": 0.73, "work_function_eV": [5.81, 5.63], "mean_tensile_surface_stress_averaged_over_directions_N_per_m": 0.4, "outer_atoms_move_out_from_slab_middle_A": [{"Ag": -0.46}, {"O": -0.12}]}, "ground_state": {"method": "r²SCAN", "program": "dft", "energy_above_hull_meV_per_atom": 61, "magnetic_order": "none"}, "notes_on_the_results": {"notes": ["Another cut of this face gives 0.7 J/m², as the mean of its two sides."]}, "run_times": {"this_property": ["The learned potential PET-OMat, first guess at the structure, which DFT may not use (10 atoms): 11 s on 4 vCPUs (AMD EPYC).", "The learned potential PET-OMat, screening and relaxations of candidate slabs, 3 runs (at most 112 atoms): from 61 s (1 face) to 5.5 min (14 faces) on 16 vCPUs, summing to 7.6 min.", "r²SCAN relaxation in a fixed cell, 4 runs (cell with vacuum): from 20 s (30 atoms, 49 k-points, 5 steps) to 5.4 min (60 atoms, 28 k-points, 12 steps) on 16 vCPUs (AMD EPYC), summing to 8.1 min.", "r²SCAN single point, 8 runs: from 27 s (10 atoms, 1,300 k-points) to 3.4 min (60 atoms, 50 k-points, cell with vacuum) on 16 vCPUs (AMD EPYC), summing to 8.9 min.", "r²SCAN single point with band energies (30 atoms, 90 k-points, bands at 29 k-points, cell with vacuum): 60 s on 16 vCPUs (AMD EPYC).", "Together these used 6.8 vCPU-hours.", "These runs were for 4 cuts of its faces together."]}}